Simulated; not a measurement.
{"series": "Mo(cyclo[CCHCHCHCH])* → Mo* + cyclo[CCHCHCHCH]*, on the clean faces of conductors", "what_changes": "the face", "about": "These values are gathered from the members' own records, and the series may have further members that aren't given here. A pair of members is compared in the methods that have both. The methods disagree on it if two put it in opposite orders, each by more than any stated margin, and it's otherwise too close to tell if one is within that margin. Signs are counted likewise. A percentage is null where the mean size is within the margin. Agreement between methods doesn't show that they're right.", "quantities": [{"quantity": "the reaction's energy, in eV", "methods_and_checks": ["Plane-wave PAW DFT. rev-vdW-DF2 made the structures and vibrations, from starts that learned potentials proposed, and r²SCAN+rVV10, optB88-vdW and RPBE are single points on those structures. optB88-vdW is close kin to rev-vdW-DF2, so their agreement shows little, and RPBE has no dispersion, so it binds large fragments too weakly. A star marks what is adsorbed. Each fragment is alone in its cell on a clean face, where a film that grows is crowded and rough. Energies are electronic, with no zero-point energy unless they say so. Against 9 binding energies of H, O and small molecules on Ru, Rh and Ir, derived from measurements, the mean absolute error was 0.33 eV (29% of the mean size) in rev-vdW-DF2, 0.49 (43%) in r²SCAN+rVV10, 0.33 (29%) in optB88-vdW and 0.29 (25%) in RPBE. In rev-vdW-DF2, all of them were too strong. RPBE's error is mostly that of NH₃ and two alkanes, which it binds too weakly or not at all. In rev-vdW-DF2, 7 differences between them of over 0.2 eV (0.61 on average) were 25% off, and 100% had the right sign. So rev-vdW-DF2 missed our pass mark (0.2 eV and 25%, with differences under 50% off and 85% right in sign). Trends between faces are barely tested. No measured case had a halogen, a precursor or a large ligand, or was on Mo or a compound. In all 26 whole reactions that were checked against tabulated enthalpies (of metal halides, carbonyls and RuO₄), all four methods put the way from the gaseous precursor to the film too far uphill, by a mean 1.6 to 1.9 eV a molecule (47% to 57% of the mean size). Their spread doesn't show this error, and how it's shared among the steps is unknown."], "members": [{"member": "Mo(110)", "note": "Mo(cyclo[CCHCHCHCH])* has a ring that lies on the slab, and holds its Mo by only one carbon, so it's well on the way to splitting.", "rev-vdW-DF2": -0.05, "r²SCAN+rVV10": -0.11, "optB88-vdW": -0.08, "RPBE": -0.12}, {"member": "Mo(111)", "rev-vdW-DF2": 0.21, "r²SCAN+rVV10": 0.27, "optB88-vdW": 0.18, "RPBE": 0.13}, {"member": "Mo(321)", "rev-vdW-DF2": 0.09, "r²SCAN+rVV10": 0.08, "optB88-vdW": -0.08, "RPBE": -0.39}, {"member": "Mo₃Si(110)", "rev-vdW-DF2": 1.59, "r²SCAN+rVV10": 1.78, "optB88-vdW": 1.55, "RPBE": 1.67}, {"member": "Mo₅Si₃(110)", "rev-vdW-DF2": 1.7, "r²SCAN+rVV10": 1.7, "optB88-vdW": 1.6, "RPBE": 1.47}, {"member": "hexagonal MoSi₂(10-11)", "rev-vdW-DF2": 1.56, "r²SCAN+rVV10": 1.87, "optB88-vdW": 1.39, "RPBE": 1.76}, {"member": "tetragonal MoSi₂(110)", "rev-vdW-DF2": 1.36, "r²SCAN+rVV10": 1.53, "optB88-vdW": 1.37, "RPBE": 1.66}, {"member": "tetragonal MoSi₂(112)", "rev-vdW-DF2": 2.08, "r²SCAN+rVV10": 2.21, "optB88-vdW": 2.04, "RPBE": 2.17}, {"member": "β-Mo₂N(001)", "rev-vdW-DF2": 0.6, "r²SCAN+rVV10": 0.79, "optB88-vdW": 0.58, "RPBE": 1.02}], "agreement": {"margin": 0.05, "all methods but RPBE": {"on_each_member's_sign": {"agree": 7, "disagree": 1, "too_close_to_tell": 1}, "on_each_pair's_order": {"agree": 31, "disagree": 3, "too_close_to_tell": 2}}, "all methods": {"on_each_member's_sign": {"agree": 7, "disagree": 1, "too_close_to_tell": 1}, "on_each_pair's_order": {"agree": 29, "disagree": 5, "too_close_to_tell": 2}}, "r²SCAN+rVV10 against rev-vdW-DF2": {"on_each_member's_sign": {"agree": 8, "disagree": 0, "too_close_to_tell": 1}, "on_each_pair's_order": {"agree": 33, "disagree": 2, "too_close_to_tell": 1}, "mean_difference": 0.109, "mean_absolute_difference_as_percent_of_the_mean_size": 12.1, "mean_absolute_difference_in_changes_between_members_as_percent_of_their_mean_size": 15.1}, "optB88-vdW against rev-vdW-DF2": {"on_each_member's_sign": {"agree": 7, "disagree": 1, "too_close_to_tell": 1}, "on_each_pair's_order": {"agree": 32, "disagree": 0, "too_close_to_tell": 4}, "mean_difference": -0.0656, "mean_absolute_difference_as_percent_of_the_mean_size": 6.6, "mean_absolute_difference_in_changes_between_members_as_percent_of_their_mean_size": 7.7}, "RPBE against rev-vdW-DF2": {"on_each_member's_sign": {"agree": 7, "disagree": 1, "too_close_to_tell": 1}, "on_each_pair's_order": {"agree": 30, "disagree": 4, "too_close_to_tell": 2}, "mean_difference": 0.0256, "mean_absolute_difference_as_percent_of_the_mean_size": 21.1, "mean_absolute_difference_in_changes_between_members_as_percent_of_their_mean_size": 34.6}}}, {"quantity": "the barrier, as the rise from the reactants to the highest of them, the top and the products, in eV", "methods_and_checks": ["Plane-wave PAW DFT. rev-vdW-DF2 made the structures and vibrations, from starts that learned potentials proposed, and r²SCAN+rVV10, optB88-vdW and RPBE are single points on those structures. optB88-vdW is close kin to rev-vdW-DF2, so their agreement shows little, and RPBE has no dispersion, so it binds large fragments too weakly. A star marks what is adsorbed. Each fragment is alone in its cell on a clean face, where a film that grows is crowded and rough. Energies are electronic, with no zero-point energy unless they say so. Against 15 barriers of small molecules on Ru, Rh, Ir and NiAl, derived from measurements (three are those of functionals that match molecular beams, one of them RPBE), the mean absolute error was 0.41 eV (46% of the mean size) in rev-vdW-DF2, 0.50 (55%) in r²SCAN+rVV10, 0.35 (39%) in optB88-vdW and 0.16 (18%) in RPBE. On average rev-vdW-DF2 put the 7 from the gas 0.56 eV (77%) too low, the 5 splittings on the surface 0.29 eV (31%) too low and the 3 recombinations 0.28 eV (22%) too high. In rev-vdW-DF2, 29 differences between them of over 0.2 eV (0.87 on average) were 58% off, and 86% had the right sign. So rev-vdW-DF2 missed our pass mark (0.2 eV and 25%, with differences under 50% off and 85% right in sign). RPBE met it. Trends between faces are barely tested. No measured case had a halogen, a precursor or a large ligand, or was on Mo or a silicide. In all 26 whole reactions that were checked against tabulated enthalpies (of metal halides, carbonyls and RuO₄), all four methods put the way from the gaseous precursor to the film too far uphill, by a mean 1.6 to 1.9 eV a molecule (47% to 57% of the mean size). Their spread doesn't show this error, and how it's shared among the steps is unknown."], "members": [{"member": "Mo(110)", "note": "Mo(cyclo[CCHCHCHCH])* has a ring that lies on the slab, and holds its Mo by only one carbon, so it's well on the way to splitting. On a rigid slab the saddle has no imaginary mode, so its lowest one is left out of the rates.", "rev-vdW-DF2": 0.16, "r²SCAN+rVV10": 0.12, "optB88-vdW": 0.14, "RPBE": 0.09}, {"member": "Mo(111)", "note": "On a rigid slab the saddle has no imaginary mode, so its lowest one is left out of the rates.", "rev-vdW-DF2": 0.76, "r²SCAN+rVV10": 0.83, "optB88-vdW": 0.75, "RPBE": 0.78}, {"member": "Mo(321)", "rev-vdW-DF2": 0.52, "r²SCAN+rVV10": 0.54, "optB88-vdW": 0.36, "RPBE": 0.11}, {"member": "Mo₃Si(110)", "rev-vdW-DF2": 2.49, "r²SCAN+rVV10": 2.69, "optB88-vdW": 2.39, "RPBE": 2.42}, {"member": "Mo₅Si₃(110)", "rev-vdW-DF2": 2.64, "r²SCAN+rVV10": 2.92, "optB88-vdW": 2.5, "RPBE": 2.74}, {"member": "hexagonal MoSi₂(10-11)", "note": "The reactants are still whole on both sides of this saddle, so it only changes how they're bound.", "rev-vdW-DF2": 2.15, "r²SCAN+rVV10": 2.28, "optB88-vdW": 2.04, "RPBE": 1.94}, {"member": "tetragonal MoSi₂(110)", "rev-vdW-DF2": 1.9, "r²SCAN+rVV10": 2.16, "optB88-vdW": 1.92, "RPBE": 2.28}, {"member": "tetragonal MoSi₂(112)", "rev-vdW-DF2": 3.1, "r²SCAN+rVV10": 3.34, "optB88-vdW": 2.93, "RPBE": 2.85}, {"member": "β-Mo₂N(001)", "note": "The reactants are still whole on both sides of this saddle, so it only changes how they're bound.", "rev-vdW-DF2": 1.57, "r²SCAN+rVV10": 1.66, "optB88-vdW": 1.44, "RPBE": 1.42}], "agreement": {"margin": 0.05, "all methods but RPBE": {"on_each_member's_sign": {"agree": 9, "disagree": 0}, "on_each_pair's_order": {"agree": 36, "disagree": 0}}, "all methods": {"on_each_member's_sign": {"agree": 9, "disagree": 0}, "on_each_pair's_order": {"agree": 34, "disagree": 1, "too_close_to_tell": 1}}, "r²SCAN+rVV10 against rev-vdW-DF2": {"on_each_member's_sign": {"agree": 9, "disagree": 0}, "on_each_pair's_order": {"agree": 36, "disagree": 0}, "mean_difference": 0.139, "mean_absolute_difference_as_percent_of_the_mean_size": 8.7, "mean_absolute_difference_in_changes_between_members_as_percent_of_their_mean_size": 11.1}, "optB88-vdW against rev-vdW-DF2": {"on_each_member's_sign": {"agree": 9, "disagree": 0}, "on_each_pair's_order": {"agree": 36, "disagree": 0}, "mean_difference": -0.0911, "mean_absolute_difference_as_percent_of_the_mean_size": 5.6, "mean_absolute_difference_in_changes_between_members_as_percent_of_their_mean_size": 6.7}, "RPBE against rev-vdW-DF2": {"on_each_member's_sign": {"agree": 9, "disagree": 0}, "on_each_pair's_order": {"agree": 34, "disagree": 1, "too_close_to_tell": 1}, "mean_difference": -0.0733, "mean_absolute_difference_as_percent_of_the_mean_size": 10.9, "mean_absolute_difference_in_changes_between_members_as_percent_of_their_mean_size": 21.4}}}]}